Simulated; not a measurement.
{"series": "A molecule breaks one of a surface atom's bonds (the etchant: HF; the proton's relay: none; the surface: amorphous SiO₂ with 4.1 OH per nm²; the site: 2; the atom's end groups at first: F₂; the kind of bond: one to the solid; the earlier steps' gas: HF)", "what_changes": "the number of earlier steps on that atom", "about": "These values are gathered from the members' own records, and the series may have further members that aren't given here. A pair of members is compared in the methods that have both. The methods disagree on it if two put it in opposite orders, each by more than any stated margin, and it's otherwise too close to tell if one is within that margin. Signs are counted likewise. A percentage is null where the mean size is within the margin. Agreement between methods doesn't show that they're right.", "quantities": [{"quantity": "the adsorption energy, in eV", "methods_and_checks": ["Plane-wave PAW DFT on slabs in the DFT code, with no zero-point terms. A learned potential proposed the structures, r²SCAN+rVV10 converged them, and any other method is a single point on those. Where 17 saddles from the same search were set against experiments, mostly for small molecules on silicon and metals, r²SCAN+rVV10's energy from the gas was off by 0.38 eV on average (70% of their mean size), and too low in 16. Against seven measured activation energies of eliminations from silanes, halodisilanes and germanes in the gas, r²SCAN+rVV10 with zero-point terms was off by 0.18 eV on average (8%), and missed our mark on the changes between like reactions (0.28 eV off, or about 100% of their mean size). On those molecules ωB97M-V (7%) and CCSD(T) (5%) met our marks. The highest step of one atom's removal didn't predict the measured activation energies of eight whole etches of Si and SiO₂, and missed our mark. Three of those, all by halogens or their atoms, had a stage for which no path to a stable product was found, and the other five were off by 0.8 eV on average (about 80%). RPBE has no dispersion term, so can put a state that dispersion binds, as it does a large adsorbed molecule, far too high. The methods' agreement is therefore also counted without it. A value “on a cluster” is a hybrid's on the slab, corrected to the named method on a cluster that is cut from it, and so isn't independent of that hybrid's."], "members": [{"member": "0, (*O)₂SiF₂, bond to *O (a back bond)", "note": "Its own record lists a doubt.", "r²SCAN+rVV10": -0.76, "CCSD(T) on a cluster": -0.66, "HSE06-D3(BJ)": -0.67, "rev-vdW-DF2": -0.68, "RPBE": -0.37, "ωB97M-V": -0.68}, {"member": "1, (*O)SiF₃, bond to *O (a back bond)", "note": "Its own record lists a doubt.", "r²SCAN+rVV10": -0.77, "CCSD(T) on a cluster": -0.67, "HSE06-D3(BJ)": -0.71, "rev-vdW-DF2": -0.69, "RPBE": -0.39, "ωB97M-V": -0.68}], "agreement": {"margin": 0.03, "all methods but CCSD(T) on a cluster and RPBE": {"on_each_member's_sign": {"agree": 2, "disagree": 0}, "on_each_pair's_order": {"agree": 0, "disagree": 0, "too_close_to_tell": 1}}, "all methods": {"on_each_member's_sign": {"agree": 2, "disagree": 0}, "on_each_pair's_order": {"agree": 0, "disagree": 0, "too_close_to_tell": 1}}, "HSE06-D3(BJ) against r²SCAN+rVV10": {"on_each_member's_sign": {"agree": 2, "disagree": 0}, "on_each_pair's_order": {"agree": 0, "disagree": 0, "too_close_to_tell": 1}, "mean_difference": 0.075, "mean_absolute_difference_as_percent_of_the_mean_size": 9.8, "mean_absolute_difference_in_changes_between_members_as_percent_of_their_mean_size": null}, "rev-vdW-DF2 against r²SCAN+rVV10": {"on_each_member's_sign": {"agree": 2, "disagree": 0}, "on_each_pair's_order": {"agree": 0, "disagree": 0, "too_close_to_tell": 1}, "mean_difference": 0.08, "mean_absolute_difference_as_percent_of_the_mean_size": 10.5, "mean_absolute_difference_in_changes_between_members_as_percent_of_their_mean_size": null}, "ωB97M-V against r²SCAN+rVV10": {"on_each_member's_sign": {"agree": 2, "disagree": 0}, "on_each_pair's_order": {"agree": 0, "disagree": 0, "too_close_to_tell": 1}, "mean_difference": 0.085, "mean_absolute_difference_as_percent_of_the_mean_size": 11.1, "mean_absolute_difference_in_changes_between_members_as_percent_of_their_mean_size": null}, "CCSD(T) on a cluster against r²SCAN+rVV10": {"on_each_member's_sign": {"agree": 2, "disagree": 0}, "on_each_pair's_order": {"agree": 0, "disagree": 0, "too_close_to_tell": 1}, "mean_difference": 0.1, "mean_absolute_difference_as_percent_of_the_mean_size": 13.1, "mean_absolute_difference_in_changes_between_members_as_percent_of_their_mean_size": null}, "RPBE against r²SCAN+rVV10": {"on_each_member's_sign": {"agree": 2, "disagree": 0}, "on_each_pair's_order": {"agree": 0, "disagree": 0, "too_close_to_tell": 1}, "mean_difference": 0.385, "mean_absolute_difference_as_percent_of_the_mean_size": 50.3, "mean_absolute_difference_in_changes_between_members_as_percent_of_their_mean_size": null}}}, {"quantity": "the reaction energy, in eV", "methods_and_checks": ["Plane-wave PAW DFT on slabs in the DFT code, with no zero-point terms. A learned potential proposed the structures, r²SCAN+rVV10 converged them, and any other method is a single point on those. Where 17 saddles from the same search were set against experiments, mostly for small molecules on silicon and metals, r²SCAN+rVV10's energy from the gas was off by 0.38 eV on average (70% of their mean size), and too low in 16. Against seven measured activation energies of eliminations from silanes, halodisilanes and germanes in the gas, r²SCAN+rVV10 with zero-point terms was off by 0.18 eV on average (8%), and missed our mark on the changes between like reactions (0.28 eV off, or about 100% of their mean size). On those molecules ωB97M-V (7%) and CCSD(T) (5%) met our marks. The highest step of one atom's removal didn't predict the measured activation energies of eight whole etches of Si and SiO₂, and missed our mark. Three of those, all by halogens or their atoms, had a stage for which no path to a stable product was found, and the other five were off by 0.8 eV on average (about 80%). RPBE has no dispersion term, so can put a state that dispersion binds, as it does a large adsorbed molecule, far too high. The methods' agreement is therefore also counted without it. A value “on a cluster” is a hybrid's on the slab, corrected to the named method on a cluster that is cut from it, and so isn't independent of that hybrid's."], "members": [{"member": "0, (*O)₂SiF₂, bond to *O (a back bond)", "note": "Its own record lists a doubt. It's to the lowest product found, which is at another bond or site than the path. The path's own is -0.31 eV in r²SCAN+rVV10.", "r²SCAN+rVV10": -0.53, "CCSD(T) on a cluster": -0.45, "HSE06-D3(BJ)": -0.48, "rev-vdW-DF2": -0.53, "RPBE": -0.58, "ωB97M-V": -0.48}, {"member": "1, (*O)SiF₃, bond to *O (a back bond)", "note": "Its own record lists a doubt. It's to the lowest product found. The path's own is -0.03 eV in r²SCAN+rVV10.", "r²SCAN+rVV10": -0.16, "CCSD(T) on a cluster": -0.12, "HSE06-D3(BJ)": -0.12, "rev-vdW-DF2": -0.22, "RPBE": -0.53, "ωB97M-V": -0.12}], "agreement": {"margin": 0.03, "all methods but CCSD(T) on a cluster and RPBE": {"on_each_member's_sign": {"agree": 2, "disagree": 0}, "on_each_pair's_order": {"agree": 1, "disagree": 0}}, "all methods": {"on_each_member's_sign": {"agree": 2, "disagree": 0}, "on_each_pair's_order": {"agree": 1, "disagree": 0}}, "HSE06-D3(BJ) against r²SCAN+rVV10": {"on_each_member's_sign": {"agree": 2, "disagree": 0}, "on_each_pair's_order": {"agree": 1, "disagree": 0}, "mean_difference": 0.045, "mean_absolute_difference_as_percent_of_the_mean_size": 13.0, "mean_absolute_difference_in_changes_between_members_as_percent_of_their_mean_size": 2.7}, "rev-vdW-DF2 against r²SCAN+rVV10": {"on_each_member's_sign": {"agree": 2, "disagree": 0}, "on_each_pair's_order": {"agree": 1, "disagree": 0}, "mean_difference": -0.03, "mean_absolute_difference_as_percent_of_the_mean_size": 8.7, "mean_absolute_difference_in_changes_between_members_as_percent_of_their_mean_size": 16.2}, "ωB97M-V against r²SCAN+rVV10": {"on_each_member's_sign": {"agree": 2, "disagree": 0}, "on_each_pair's_order": {"agree": 1, "disagree": 0}, "mean_difference": 0.045, "mean_absolute_difference_as_percent_of_the_mean_size": 13.0, "mean_absolute_difference_in_changes_between_members_as_percent_of_their_mean_size": 2.7}, "CCSD(T) on a cluster against r²SCAN+rVV10": {"on_each_member's_sign": {"agree": 2, "disagree": 0}, "on_each_pair's_order": {"agree": 1, "disagree": 0}, "mean_difference": 0.06, "mean_absolute_difference_as_percent_of_the_mean_size": 17.4, "mean_absolute_difference_in_changes_between_members_as_percent_of_their_mean_size": 10.8}, "RPBE against r²SCAN+rVV10": {"on_each_member's_sign": {"agree": 2, "disagree": 0}, "on_each_pair's_order": {"agree": 1, "disagree": 0}, "mean_difference": -0.21, "mean_absolute_difference_as_percent_of_the_mean_size": 60.9, "mean_absolute_difference_in_changes_between_members_as_percent_of_their_mean_size": 86.5}}}]}